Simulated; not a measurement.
{"formula": "Hf3MnN", "space_group": "Cmcm", "property": "magnetic ground state among collinear orders", "method": {"name": "r²SCAN", "program": "dft", "known_error": "On metals of V to Ni other than oxides and halides in our tests, it told rightly whether a magnet has a net moment or is an antiferromagnet in 82 of 96, made strong magnets' net moments 14% too large on average, and gave moments to 13 of 22 that have no magnetic order. Its competing phases and elements may have used any of our builds. Put on one zero, their energies agreed within 0.13 meV per atom in nine of ten, but about one magnetic run in fifty ended in another state."}, "notes": ["The moments are spins alone, and a site's is that within a sphere whose radius is about 0.4 of its atom's shortest bond.", "A label such as Hf1 counts that element's sites, in the structure's order.", "The values with spin–orbit coupling rest on a further run, with no atom moved and the spins started along c. All the others leave it out.", "Plain r²SCAN's moments in the antiferromagnetic metals that we tested were about right where the measured ones are large, but 1 to 2 μB too high where those are about 2 μB or less. Plain r²SCAN also gives moments, small or large, to many metals that have no magnetic order."], "caution": "Some of these results are doubtful; see the notes after them.", "structure": {"cell": {"a": 3.234, "b": 11.545, "c": 8.806}, "sites": [["Hf", "4c", 0, 0.0456, 0.25], ["Hf", "8f", 0, 0.3695, 0.0468], ["Mn", "4c", 0, 0.7439, 0.25], ["N", "4a", 0, 0, 0]], "relaxed_in": "r²SCAN", "starting_structure": "a calculated one, made by putting other elements into a structure from the Materials Project or the Crystallography Open Database and relaxing it with the learned potential PET-OMat"}, "values": {"magnetic_order": "antiferromagnetic", "kind_of_order_is_decided_in_this_method": true, "net_moment_μB_per_formula_unit": 0.0, "site_moments_μB": {"Hf1": [0.07, -0.07], "Mn": [3.44, -3.44]}, "with_spin_orbit": {"sizes_of_spin_moments_μB": {"Mn": 3.45}}, "without_it_on_the_same_k_points": {"sizes_of_spin_moments_μB": {"Mn": 3.45}}, "list_of_orders": [{"order": "the ground state's order (spins opposed in none of the Mn–Mn pairs at 3.23 Å, all at 4.74 Å and none at 5.94 Å)", "energy_meV_per_magnetic_atom": -43}, {"order": "spins opposed in none of the Mn–Mn pairs at 3.23 Å, half at 4.74 Å and none at 5.94 Å", "energy_meV_per_magnetic_atom": -27}, {"order": "spins opposed in none of the Mn–Mn pairs at 3.23 Å, half at 4.74 Å and all at 5.94 Å", "energy_meV_per_magnetic_atom": -17.9}, {"order": "spins opposed in none of the Mn–Mn pairs at 3.23 Å, all at 4.74 Å and all at 5.94 Å", "energy_meV_per_magnetic_atom": -7.9}, {"order": "parallel spins", "energy_meV_per_magnetic_atom": 0}, {"order": "spins opposed in all of the Mn–Mn pairs at 3.23 Å, half at 4.74 Å and half at 5.94 Å", "energy_meV_per_magnetic_atom": 0.7}]}, "ground_state": {"method": "r²SCAN", "program": "dft", "energy_above_hull_meV_per_atom": 37}, "notes_on_the_results": {"notes": ["By their coarse meshes of k-points, the list's energies can be several meV off.", "Spins are parallel out to 3.23 Å, and opposed in all of the Mn–Mn pairs at 4.69 Å and in none at 5.99 Å. The spins form alternating (001) layers, 4.4 Å apart.", "This is the lowest state found from 11 collinear starts. The list's distances and energies, per Mn, are from rougher runs with fewer k-points, on the structure relaxed from parallel spins. With the two compared states relaxed and with the full k-points, this state lies 55 meV per Mn below parallel spins. The list leaves out further states, from −7.0 up."]}}